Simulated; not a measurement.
{"formula": "Cs3PrHo2S6", "space_group": "C2/m", "property": "effective masses", "method": {"name": "r²SCAN+rVV10 without spin–orbit coupling or phonons, as the bare bands' conductivity masses, averaged over each edge's carriers at 300 K", "program": "Our DFT code and BoltzTraP2 26.3.1", "known_error": "We have no test with 4f electrons in the core, and in our tests against HSE06 with spin–orbit coupling, r²SCAN's mean masses were 8% off for the electrons of 12 semiconductors and 13% off for the holes of nine, which were mostly too light."}, "notes": ["A carrier's mass is the harmonic mean over directions.", "The distance to the next band is the least at one k-point, among the states within 0.1 eV of the edge.", "Real 4f levels, which are left out, can lie within the gap, and then take the place of a band edge.", "Coordinates of k are in the reciprocal axes of the conventional cell.", "The remaining notes are on the crystal's structure and ground state.", "Pr and Ho are calculated as trivalent, with their 4f electrons held in the core, so those moments and levels are left out. Their PAW files are pslibrary's, regenerated with an added f projector that was set by agreement with VASP.", "The gap in r²SCAN+rVV10 is usually too narrow, but the 4f levels that are left out, above all Pr's and Tb's, can really lie inside a wide gap, and make the real one narrower still."], "values": {"electron_mass_mₑ": 0.49, "electron_masses_by_direction_mₑ": {"along b": 0.45, "at 3° from a": 0.46, "at 3° from the normal to the ab plane": 0.58}, "electron_density_of_states_mass_mₑ": 1.2, "effective_density_of_conduction_states_at_300_K_per_cm3": 3.2e+19, "conduction_bottom_at": "zone-boundary point k = (0, 1, 0)", "distance_to_the_next_conduction_band_eV": 0.55, "hole_mass_mₑ": 1.0, "hole_masses_by_direction_mₑ": {"along a": 0.74, "along b": 0.74, "normal to the ab plane": 4.6}, "hole_density_of_states_mass_mₑ": 1.9, "effective_density_of_valence_states_at_300_K_per_cm3": 6.5e+19, "valence_top_at": "Γ", "distance_to_the_next_valence_band_eV": 0.0}, "structure": {"cell": {"a": 7.108, "b": 12.311, "c": 8.375, "beta": 106.44}, "sites": [["Cs", "2a", 0, 0, 0], ["Cs", "4g", 0, 0.3355, 0], ["Pr", "2d", 0, 0.5, 0.5], ["Ho", "4h", 0, 0.1668, 0.5], ["S", "4i", 0.2157, 0, 0.6838], ["S", "8j", 0.2345, 0.3272, 0.6849]], "relaxed_in": "r²SCAN+rVV10", "starting_structure": "a calculated one from the Alexandria database"}, "ground_state": {"method": "r²SCAN+rVV10", "program": "our DFT code", "energy_above_hull_meV_per_atom": 8, "magnetic_order_without_4f_moments": "none"}, "notes_on_the_results": {"notes": ["Two bands meet at the valence top, to within 5 meV."]}, "run_times": {"this_property": ["Our DFT code, r²SCAN+rVV10 single point with band energies, 6 runs (12 atoms, 30 k-points): from 9 s (bands at 55 k-points) to 37 s (bands at 320 k-points) on 16 vCPUs (Intel Xeon), summing to 2.2 min.", "BoltzTraP2, band interpolation and Boltzmann transport (12 atoms, 6 bands, 624 irreducible k-points): 34 s on 4 vCPUs (Intel Xeon).", "Together these used 38 vCPU-minutes."]}}